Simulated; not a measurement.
{"formula": "Sc5Ir4Sn", "space_group": "P4/mmm", "property": "Bader charges", "method": {"name": "r²SCAN, with Bader's analysis of the density", "program": "our DFT code", "known_error": "In our tests on over 100 crystals, our DFT code's and VASP's mean charges of an element differed by 0.01 e in the median, and by about 0.3 e at most, in perchlorates, where our DFT code's match a calculation with all the electrons."}, "notes": ["Sites are numbered by element in the order of the structure's list, and are given only where an element's atoms differ by 0.05 e or more.", "A Bader charge is not an oxidation state: in a salt it's usually smaller, and in an alloy it also counts how the atoms share the space.", "Our own script averages the atoms' charges, and gives any maximum of the density on a bond between two like atoms of a non-metal or metalloid to those atoms.", "Electrons between the atoms, as in an electride, count as an atom's unless the density has a maximum there.", "The values leave out spin–orbit coupling."], "values": {"mean_charges_e": {"Sc": 1.59, "Ir": -1.73, "Sn": -1.02}, "charges_of_unlike_sites_e": {"Sc1": 1.62, "Sc2": 1.63, "Sc3": 1.53, "Ir1": -1.67, "Ir2": -1.8}, "mean_basin_volumes_Å3": {"Sc": 10.2, "Ir": 24.3, "Sn": 30.9}}, "structure": {"cell": {"a": 3.151, "c": 18.039}, "sites": [["Sc", "1a", 0, 0, 0], ["Sc", "2g", 0, 0, 0.1836], ["Sc", "2g", 0, 0, 0.3687], ["Ir", "2h", 0.5, 0.5, 0.0921], ["Ir", "2h", 0.5, 0.5, 0.2785], ["Sn", "1d", 0.5, 0.5, 0.5]], "relaxed_in": "r²SCAN", "starting_structure": "a calculated one from the Alexandria database"}, "ground_state": {"method": "r²SCAN", "program": "our DFT code", "energy_above_hull_meV_per_atom": 17, "magnetic_order": "none"}, "run_times": {"this_property": ["Our DFT code, r²SCAN single point with Bader charges (10 atoms, 484 k-points): 26 s on 4 vCPUs (AMD EPYC)."]}}